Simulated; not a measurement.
{"formula": "TiS2", "space_group": "Fd-3m", "property": "point defect", "of": {"defect": "Ti vacancy"}, "method": {"name": "r²SCAN supercell at one k-point, searched from several starting structures in PBEsol, corrected for its size, and set against HSE06's band edges", "program": "VASP 6.6.1, with our DFT code for the band edges and the permittivity, and pydefect 0.10.1 for the correction", "known_error": "This sort of defect wasn't checked systematically, but donors' levels deeper than 0.1 eV were 0.4 eV from measured ones on average, and anion vacancies' 0.6 eV; formation energies were 0.5 eV off for Schottky and Frenkel pairs, nearly all in halides, and a like calculation of neutral oxygen vacancies was 0.8 eV off; those tests had no host whose gap r²SCAN closes."}, "notes": ["The remaining notes are on the crystal's structure and ground state.", "A real form can lie above another if it is made at high pressure or temperature. DFT can also misrank two forms, as r²SCAN puts rutile above anatase, and hcp Co above bcc."], "caution": "Some of these results are doubtful; see the notes after them.", "values": {"stable_charges": null, "transition_levels": null, "formation_energy_with_fermi_level_at_valence_band_top_eV": null, "formation_energy_with_fermi_level_in_mid_gap_eV": null}, "structure": {"origin_choice": 2, "cell": {"a": 9.813}, "sites": [["Ti", "16c", 0, 0, 0], ["S", "32e", 0.2473, 0.2473, 0.2473]], "relaxed_in": "r²SCAN", "starting_structure": "a calculated one from the Materials Project"}, "ground_state": {"method": "r²SCAN", "program": "our DFT code", "energy_above_hull_meV_per_atom": 17, "magnetic_order": "none"}, "notes_on_the_results": {"notes": ["Charges from +2 to −4 were calculated, in a supercell of 48 atoms whose images lie 9.8 Å apart. There, at one mean-value k-point, away from Γ, VASP relaxed 29 defect structures with PBEsol, and then, with r²SCAN, the best at each charge that the defect held. A relaxation stops, often at its first step in the second functional, once it is predicted to gain under 4 meV more in the first or 8 meV in the second, and that gain is counted. One that runs out of steps may have up to 50 meV left. The size correction (after Kumagai and Oba) uses a static permittivity taken as over 200. In our DFT code's perturbation theory with r²SCAN a polar vibration is imaginary, at 72i cm⁻¹, perhaps only for want of k-points, and that vibration is taken as real and very soft. That functional gives this crystal next to no gap, so the permittivity is a rough one, from a coarse k-mesh that avoids the points of high symmetry, and with the response to a field in HSE06.", "The band edges are HSE06's, by our DFT code, 0.3 eV apart. Aligned by the mean electrostatic potential, HSE06's valence-band top lies 0.21 eV below r²SCAN's, and its conduction-band bottom 0.12 eV above r²SCAN's, whose bands overlap by 0.07 eV with the supercell's settings. Since its bands meet or nearly do, r²SCAN's edges needn't be the same states as HSE06's, so whatever rests on them is rough. Unless it is said below, a deep level stays put while those edges move, so its depth changes by that edge's shift.", "The defect's levels aren't settled, since the perfect crystal itself gains by the distortion that the defect sets off.", "What follows is what came out all the same, and none of it is settled. Started from the distortion around one of the defect's states, the perfect supercell falls by 0.20 eV in PBEsol, and each state's energy may hold a gain of that kind. As the Fermi level rises through the gap, the defect's charge goes from +2 to 0. (+2/0) lies 0.19 eV above the valence-band top and 0.07 eV below the conduction-band bottom. It takes more than one electron at once, but there the charge +1 lies 0.06 eV higher by a hydrogen-like estimate, so near that a negative U isn't shown.", "At a charge of 0, one S atom nearby moves 1.7 Å towards the site, and then has 2 S at 2.07 Å. At a charge of +2, one S atom nearby moves 2.7 Å, into the empty site, and then has 3 S at 2.10 Å.", "At a charge of −2 it can rearrange, but the best such structure that was found misses being stable by 0.32 eV where it comes nearest: its 6 nearest S (at first 2.43 Å away) move by up to 0.3 Å outwards and 0.6 Å inwards, and two S have formed a bond of 2.06 Å.", "Formation energy, not settled: 1.62 eV with the Fermi level in mid-gap (1.37 eV at the valence-band top and 1.75 eV at the conduction-band bottom), under the conditions of growth that favour the defect most, with a chemical potential, counted from the element at 0 K, of −4.27 eV for Ti, in equilibrium with solid TiS₃ from the Materials Project. Under the conditions that favour it least, it costs 0.72 eV more.", "At a charge of −2 or above, the vacancy's holes can bond the anions around it in many ways. So further starting structures brought those anions together, or moved one towards the empty site. The most promising new structures, if any, were also relaxed in r²SCAN, and count where it finds them clearly lower. A still lower one isn't ruled out. That near the valence-band top, and at so high a charge, (+2/0) may not lie in the gap at all, given the error of the correction for the cell's size.", "At a charge of +2 it has in effect become S on Ti's site beside a vacancy of S. No barrier to that change was calculated, so a plain vacancy may persist, with other levels. Only the nearest neighbours are listed, so longer bonds may be left out.", "The remaining notes are on the crystal's structure and ground state.", "The crystal lies 17 meV per atom above another structure of this formula, one from the Materials Project in space group P-3m1.", "The ground state's bands, in r²SCAN, touch or overlap only slightly, and that functional can close a real gap."]}, "run_times": {"this_property": ["Our DFT code, r²SCAN single point (12 atoms, 4×4×4 k-mesh): 6 s on 4 vCPUs (AMD EPYC).", "Our DFT code, HSE06 single point with band energies, 2 runs (12 atoms, 4×4×4 k-mesh): 29 s (bands at 1 k-point) and 30 s (bands at 2 k-points) on 16 vCPUs (AMD EPYC).", "Our DFT code, HSE06 single point (12 atoms, 4×4×4 k-mesh): 17 s on 16 vCPUs (AMD EPYC).", "Our DFT code, r²SCAN single point with band energies (12 atoms, 5×5×5 k-mesh, bands at 4 k-points): 7 s on 4 vCPUs (AMD EPYC).", "Our DFT code, r²SCAN DFPT permittivity and Born charges with their ground state, stopped by an error (12 atoms, 4×4×4 k-mesh): 7 s on 16 vCPUs (AMD EPYC).", "Our DFT code, HSE06 DFPT permittivity and Born charges with their ground state (12 atoms, 4×4×4 k-mesh): 18 min on 32 vCPUs (AMD EPYC).", "Our DFT code, r²SCAN DFPT Γ-point phonons with their ground state (12 atoms, 4×4×4 k-mesh): 4.4 min on 16 vCPUs (AMD EPYC).", "pydefect, finite-size charge corrections, 25 runs: 2 to 3 s each on 4 vCPUs, summing to 56 s.", "Its runs, timed or not, include those on the perfect crystal, and any on an element, but not those behind its hull of competing phases."]}}